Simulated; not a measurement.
{"formula": "SbP5", "space_group": "Cm", "property": "phonon spectrum", "method": {"name": "harmonic phonons by finite displacements in r²SCAN+rVV10", "program": "The DFT code for the forces and phonopy 4.13 for the dynamical matrices, with our own scripts for the force constants, their interpolation and the sums", "known_error": "In our tests of r²SCAN on insulators without moments, the highest optical frequency at Γ, without any longitudinal shift, was typically 1.3% from the measured one (91 crystals) and the entropy at 298 K 1.2% (62), with nine in ten within about 6 and 4%, but one soft polar mode was 30% too low. Those tests had phonopy's usual interpolation, and not this one, which hasn't been tested against measurement. It's least sure for the softest sound waves, which it can make too stiff or too soft, and so for the displacements, above all in layers, chains or molecules."}, "notes": ["The force constants are from frozen waves at 6 distinct wavevectors, on a superlattice that is at least 6 Å across.", "The LO–TO splitting is from Born charges and ε∞ found by perturbation theory with r²SCAN.", "The sums over the modes are given whether or not the crystal survives to each temperature, and leave out anharmonicity and thermal expansion.", "An instability between the calculated wavevectors could be missed, as could a weak one to a uniform strain.", "The Debye temperature is that of a Debye spectrum with the same mean frequency, and can lie far from the usual one, which rests on the sound waves.", "Wavevectors q are in the reciprocal axes of the conventional cell.", "The values leave out spin–orbit coupling.", "The remaining notes are on the crystal's structure and ground state.", "Without spin–orbit coupling, a narrow gap in r²SCAN+rVV10 of a compound of Sb, Te, Hg or Tl can be too wide as well as too narrow."], "caution": "Some of these results are doubtful; see the notes after them.", "values": {"has_imaginary_modes": false, "highest_frequency_cm-1": 460, "optical_frequencies_at_gamma_cm-1": [63, 91, 100, 158, 166, 220, 276, 295, 342, 382, 393, 404, 439, 452, 458], "frequencies_at_zone_boundary_cm-1": {"q = (0, 0, 1/2)": [21, 24, 44, 73, 99, 131, 161, 164, 217, 286, 295, 342, 381, 395, 403, 437, 450, 460], "q = (1, 0, 0)": [23, 52, 57, 65, 97, 100, 152, 158, 214, 271, 294, 347, 393, 394, 403, 434, 447, 457], "q = (1, 0, 1/2)": [28, 52, 57, 68, 85, 123, 148, 161, 221, 284, 294, 346, 395, 395, 404, 437, 451, 457], "q = (1/2, 1/2, 0)": [64, 78, 87, 114, 131, 174, 193, 238, 245, 269, 308, 338, 352, 364, 386, 388, 425, 438], "q = (1/2, 1/2, 1/2)": [72, 84, 96, 123, 133, 173, 194, 237, 249, 274, 308, 337, 353, 363, 386, 392, 424, 438]}, "dispersion_cm-1": {"(ζ, 0, 0)": {"ζ = 0": [0, 0, 0, 64, 91, 101, 159, 166, 220, 276, 295, 344, 383, 393, 404, 440, 452, 458], "ζ = 1/4*": [9, 21, 22, 64, 92, 101, 158, 165, 219, 275, 295, 344, 384, 393, 404, 439, 451, 457], "ζ = 1/2*": [16, 39, 41, 62, 94, 100, 156, 162, 217, 273, 295, 346, 388, 393, 404, 437, 449, 457], "ζ = 3/4*": [21, 52, 52, 61, 96, 100, 153, 159, 215, 271, 295, 347, 392, 394, 403, 435, 447, 457], "ζ = 1": [23, 52, 57, 65, 97, 100, 152, 158, 214, 271, 294, 347, 393, 394, 403, 434, 447, 457]}, "(0, ζ, 0)": {"ζ = 0": [0, 0, 0, 63, 92, 100, 158, 166, 220, 276, 299, 342, 382, 393, 404, 439, 452, 458], "ζ = 1/4*": [32, 69, 89, 97, 103, 153, 168, 209, 228, 269, 318, 327, 360, 394, 403, 412, 433, 443], "ζ = 1/2*": [65, 79, 85, 114, 132, 175, 191, 239, 246, 269, 308, 338, 351, 366, 385, 389, 425, 438], "ζ = 3/4*": [34, 69, 77, 86, 98, 158, 178, 211, 224, 268, 317, 329, 371, 390, 403, 408, 432, 441], "ζ = 1": [23, 52, 57, 65, 97, 100, 152, 158, 214, 271, 294, 347, 393, 394, 403, 434, 447, 457]}, "(0, 0, ζ)": {"ζ = 0": [0, 0, 0, 63, 91, 100, 158, 166, 220, 276, 295, 342, 382, 393, 404, 440, 452, 458], "ζ = 1/8*": [11, 13, 15, 64, 93, 106, 159, 166, 220, 278, 295, 342, 382, 393, 404, 440, 452, 458], "ζ = 1/4*": [19, 21, 30, 67, 96, 117, 160, 164, 219, 281, 295, 342, 382, 394, 403, 439, 450, 459], "ζ = 3/8*": [21, 24, 40, 71, 98, 127, 161, 164, 217, 285, 295, 342, 381, 394, 403, 437, 450, 459], "ζ = 1/2": [21, 24, 44, 73, 99, 131, 161, 164, 217, 286, 295, 342, 381, 395, 403, 437, 450, 460]}}, "density_of_states": {"bin_width_cm-1": 25, "percent_of_modes": [1, 5, 7, 9, 7, 2, 7, 4, 4, 4, 4, 3, 4, 6, 4, 10, 6, 10, 2]}, "mean_frequency_cm-1": 250, "mean_frequency_by_element_cm-1": {"Sb": 112, "P": 278}, "debye_temperature_of_the_mean_frequency_K": 480, "widest_gap_cm-1": 16, "branch_groups": [{"branches": 9, "range_cm-1": [0, 252], "kinetic_energy_percent": {"P": 71, "Sb": 29}}, {"branches": 1, "range_cm-1": [268, 286], "kinetic_energy_percent": {"P": 92}}, {"branches": 1, "range_cm-1": [294, 319], "kinetic_energy_percent": {"P": 85, "Sb": 15}}, {"branches": 7, "range_cm-1": [325, 460], "kinetic_energy_percent": {"P": 98}}], "zero_point_energy_meV_per_atom": 46.6, "vibrational_free_energy_meV_per_atom": {"50 K": 46, "100 K": 43, "200 K": 28, "298 K": 3, "600 K": -111, "1000 K": -320}, "vibrational_entropy_J_per_K_mol_atoms": {"50 K": 3.6, "100 K": 9.2, "200 K": 19.5, "298 K": 27.6, "600 K": 43.7, "1000 K": 56.1}, "isochoric_heat_capacity_J_per_K_mol_atoms": {"50 K": 5.5, "100 K": 11.2, "200 K": 18.5, "298 K": 21.6, "600 K": 24.0, "1000 K": 24.6}, "isochoric_specific_heat_at_298_K_J_per_g_K": 0.468, "mean_on_site_force_constant_N_per_m": {"Sb": 147, "P": 171}, "rms_displacement_along_one_axis_at_298_K_Å": {"Sb": 0.137, "P": 0.123}, "rms_displacement_along_one_axis_at_0_K_Å": {"Sb": 0.045, "P": 0.055}, "rms_displacement_by_axis_at_298_K_Å": {"Sb": {"a": 0.123, "b": 0.107, "c": 0.148}, "P": {"a": 0.116, "b": 0.097, "c": 0.145}}}, "structure": {"cell": {"a": 14.8, "b": 3.424, "c": 6.006, "beta": 113.41}, "sites": [["Sb", "2a", 0, 0, 0], ["P", "2a", 0.0287, 0, 0.5974], ["P", "2a", 0.32, 0, 0.1158], ["P", "2a", 0.3652, 0, 0.8025], ["P", "2a", 0.633, 0, 0.6382], ["P", "2a", 0.7139, 0, 0.0394]], "relaxed_in": "r²SCAN+rVV10", "starting_structure": "a calculated one from the Alexandria database"}, "ground_state": {"method": "r²SCAN+rVV10", "program": "dft", "energy_above_hull_meV_per_atom": 100, "magnetic_order": "none"}, "notes_on_the_results": {"notes": ["For the interpolation, each force constant, apart from the dipoles' part, which is summed by Ewald's method, is shared among its pair's periodic images, with weights that fall as the seventh power of their distance, and the shares are then adjusted to meet Born and Huang's conditions of rotational invariance and zero stress. That leaves the modes at the superlattice's own wavevectors as they were calculated.", "The optical frequencies at Γ are without the shift of the longitudinal modes, which takes none above the highest.", "The zone's boundary is listed only where a wave doubles the cell. The softest mode there has 65% of its kinetic energy on Sb and 35% on P.", "The displacements are rough, since they rest on long waves that slide layers, chains or molecules past one another.", "The dispersion's lines are in the reciprocal axes of the conventional cell, and run from Γ up to the wave that doubles the primitive cell. A point with * is interpolated, which is least sure for the lowest branches, and can make a real mode imaginary, or an imaginary one real. At ζ = 0 the longitudinal modes have their shift for that direction. On a superlattice under 10 Å across, a low mode with * can be off by half or more, as one was in our test of HfVGe."]}, "run_times": {"this_property": ["r²SCAN+rVV10 single point (6 atoms, 384 k-points): 17 s on 4 vCPUs (AMD EPYC).", "r²SCAN+rVV10 single point, 96 runs: from 7 s (6 atoms, 384 k-points) to 31 s (12 atoms, 192 k-points) on 16 vCPUs, summing to 22 min.", "r²SCAN DFPT permittivity and Born charges with their ground state (6 atoms, 200 k-points, 720-point k-mesh for the density and further k-points of its own for the field's response): 58 s on 16 vCPUs (AMD EPYC).", "phonopy, phonon spectrum and thermal properties from given force constants (6 atoms): 3 s on 4 vCPUs (AMD EPYC).", "phonopy, phonon spectrum and thermal properties from given force constants (6 atoms): 12 s on 1 vCPU (Intel Xeon).", "phonopy, phonon density of states from given force constants (6 atoms): 6 s on 1 vCPU (Intel Xeon).", "phonopy, phonon dispersion from given force constants (6 atoms): 1 s on 1 vCPU (Intel Xeon).", "Together these used 6.1 vCPU-hours."]}}